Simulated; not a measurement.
{"formula": "Ca3Fe2Ni4", "space_group": "C2/m", "property": "magnetic ground state among collinear orders", "method": {"name": "r²SCAN", "program": "dft", "known_error": "On metals of V to Ni other than oxides and halides in our tests, it told rightly whether a magnet has a net moment or is an antiferromagnet in 82 of 96, made strong magnets' net moments 14% too large on average, and gave moments to 13 of 22 that have no magnetic order. Its competing phases and elements may have used any of our builds. Put on one zero, their energies agreed within 0.13 meV per atom in nine of ten, but about one magnetic run in fifty ended in another state."}, "notes": ["The moments are spins alone, and a site's is that within a sphere whose radius is about 0.4 of its atom's shortest bond.", "A label such as Ni1 counts that element's sites, in the structure's order.", "r²SCAN puts the magnetic metals Cr, Fe and Co too low in energy beside many of their compounds, so one that has been made can seem unstable, most of all where that element is among its competing phases.", "Plain r²SCAN's moments in the antiferromagnetic metals that we tested were about right where the measured ones are large, but 1 to 2 μB too high where those are about 2 μB or less. Plain r²SCAN also gives moments, small or large, to many metals that have no magnetic order."], "caution": "Some of these results are doubtful; see the notes after them.", "values": {"magnetic_order": "antiferromagnetic", "kind_of_order_is_decided_in_this_method": true, "net_moment_μB_per_formula_unit": 0.0, "site_moments_μB": {"Fe": [2.93, -2.93], "Ni1": [0.52, -0.52], "Ni2": [0.55, -0.55]}, "list_of_orders": [{"order": "the ground state's order (spins opposed in none of the Fe–Fe pairs at 4.01 Å, none at 5.12 Å and all at 5.51 Å)", "energy_meV_per_magnetic_atom": -5.3}, {"order": "spins opposed in none of the Fe–Fe pairs at 4.01 Å, all at 5.12 Å and none at 5.51 Å", "energy_meV_per_magnetic_atom": -0.7}, {"order": "parallel spins", "energy_meV_per_magnetic_atom": 0}, {"order": "spins opposed in none of the Fe–Fe pairs at 4.01 Å, all at 5.12 Å and all at 5.51 Å", "energy_meV_per_magnetic_atom": 4.8}]}, "structure": {"cell": {"a": 10.326, "b": 4.015, "c": 8.069, "beta": 103.82}, "sites": [["Ca", "2a", 0, 0, 0], ["Ca", "4i", 0.3715, 0, 0.6247], ["Fe", "4i", 0.3261, 0, 0.2176], ["Ni", "4i", 0.0809, 0, 0.6335], ["Ni", "4i", 0.2572, 0, 0.9169]], "relaxed_in": "r²SCAN", "starting_structure": "a calculated one from the Alexandria database"}, "ground_state": {"method": "r²SCAN", "program": "dft", "energy_above_hull_meV_per_atom": 87}, "notes_on_the_results": {"notes": ["By their coarse meshes of k-points, the list's energies can be several meV off.", "Spins are parallel out to 4.24 Å, and opposed in all of the Fe–Ni1 pairs at 4.64 Å and in none of the Fe–Ni2 pairs at 4.66 Å.", "This is the lowest state found from 14 collinear starts. The list's distances and energies, per Fe or Ni atom, are from rougher runs with fewer k-points, on the structure relaxed from parallel spins. With the two compared states relaxed and with the full k-points, this state lies 6.6 meV per Fe or Ni atom below parallel spins. The list leaves out further states, from +41 up."]}}